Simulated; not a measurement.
{"formula": "Li4ZnRuO6", "space_group": "C2", "property": "band gap", "method": {"name": "HSE06, without phonons or spin–orbit coupling", "program": "dft", "known_error": "In our one test on a magnet of a 4d or 5d metal HSE06's gap was about 2 eV wider than the measured one, and in 44 magnetic insulators of 3d metals it missed by 0.7 eV on average."}, "notes": ["Whether the gap is direct is judged in the zone of the magnetic cell, which is twice as large as the crystal's primitive cell and folds its bands.", "The remaining notes are on the crystal's structure and ground state.", "Without a U, r²SCAN can turn an insulating oxide or halide with moments into a metal.", "r²SCAN can give a metal moments that are too large, or that the real one lacks, and can choose the wrong order."], "caution": "Some of these results are doubtful; see the notes after them.", "structure": {"cell": {"a": 5.114, "b": 8.8, "c": 5.05, "beta": 110.4}, "sites": [["Li", "2a", 0, 0, 0], ["Li", "2a", 0, 0.3178, 0], ["Li", "2a", 0, 0.6678, 0], ["Li", "2b", 0, 0.163, 0.5], ["Zn", "2b", 0, 0.8248, 0.5], ["Ru", "2b", 0, 0.4926, 0.5], ["O", "4c", 0.2346, 0.492, 0.2772], ["O", "4c", 0.2307, 0.6532, 0.7382], ["O", "4c", 0.2361, 0.341, 0.7407]], "relaxed_in": "r²SCAN", "starting_structure": "a calculated one from the Open Quantum Materials Database"}, "values": {"band_gap_eV": 0.32, "gap_type": "indirect, but nearly direct", "least_direct_gap_eV": 0.34}, "ground_state": {"method": "r²SCAN", "program": "dft", "energy_above_hull_meV_per_atom": 32, "band_gap_eV": 0.0, "magnetic_order": "antiferromagnetic"}, "notes_on_the_results": {"notes": ["HSE06 can hold up moments and open a false gap in a compound of a 4d or 5d metal that is really a metal, as many ruthenates and molybdates are.", "The remaining notes are on the crystal's structure and ground state.", "The ground state leaves out spin–orbit coupling, which is strong on Ru, and can change or remove the moments, and with them the order and any gap."]}, "run_times": {"this_property": ["HSE06 single point with band energies, 3 runs (24 atoms, 90 k-points, spin-polarised): from 89 s (bands at 10 k-points) to 2.1 min (bands at 7 k-points) on 16 vCPUs (Intel Xeon), summing to 5.6 min.", "PBEsol+U single point, 6 runs (24 atoms, 12 k-points, spin-polarised): 10 to 15 s each on 4 vCPUs (Intel Xeon), summing to 82 s.", "PBEsol+U search for the lowest filling of the orbitals (24 atoms, 12 k-points, spin-polarised, light settings): 55 s on 4 vCPUs (Intel Xeon).", "Together these used 99 vCPU-minutes."]}}